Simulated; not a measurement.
{"series": "one dangling bond's passivants (at H122, a dangling bond on In, backed by two P and one O) in a stack of Al₂O₃ on In-terminated InP(001), by the passivant", "what_changes": "the passivant", "about": "These values are gathered from the members' own records, and the series may have further members that aren't given here. A pair of members is compared in the methods that have both. The methods disagree on it if two put it in opposite orders, each by more than any stated margin, and it's otherwise too close to tell if one is within that margin. Signs are counted likewise. A percentage is null where the mean size is within the margin. Agreement between methods doesn't show that they're right.", "quantities": [{"quantity": "the binding energy against the free atoms or radicals, in eV, with the Fermi level at mid-gap in InP", "methods_and_checks": ["Plane-wave PAW DFT, with waves that fade out about a cutoff of 510 eV and end at 561, the one k-point (¼, ¼, ¼) and 0.01 eV of Gaussian smearing. The meta-GGA r²SCAN and the screened hybrid HSE06 each relaxed all the atoms, at a fixed lattice. The learned potential PET-MAD proposed the forms. Each defect is in its lowest held charge, and a group such as OH is whole unless a note says otherwise. A layer's band edges are calculated apart, in the same functional on a k-mesh, and lined up by the potential at its inner atoms. They are the bulk material's, and lack a thin layer's confinement, though a monolayer's are those of the lone sheet. A crystal's have r²SCAN's shift from spin–orbit coupling, which nothing else has, and a glass's lie in the tails of its bands. Against 10 measured activation energies of H₂'s reaction with dangling bonds and of the H's loss, with zero-point terms, HSE06 was 0.35 eV off on average (16% of their size). That missed our marks, but beat predicting no change between like cases. The others' mean misses were: HISS 0.36 eV (17%), r²SCAN 0.39 eV (18%). At the Si and Ge of a channel, its barriers counted from H₂ in the gas were on average 0.33 eV too low (21%), and its energies to free an H atom 0.48 eV too high (18%). Some of the measured barriers count from H₂ dissolved in the oxide, which could move that first error by 0.1 eV (6%) either way. Those are all in Si, SiGe, SiC or SiO₂, and no other material's, passivant's or step's energy was checked. r²SCAN's anharmonic X–H stretches were on average 2.6% from 12 measured ones, some of them on free surfaces. That failed our check, as it did no better between like cases than predicting no change. Against 10 measured levels of dangling bonds at Si and SiC under SiO₂, HSE06 was 0.58 eV off on average (28% of the gap). That failed our check, as it did no better between like cases than predicting no change. On Si its +1/0 levels were on average 0.31 eV too low (28%), and its 0/−1 levels 0.13 eV too high (12%). On SiC those of a C adatom over a second-layer C, which may not be the measured centre, were 2.01 eV too high (62%). Against 46 measured levels of main-group defects in bulk crystals, placed in the middle of such stacks' channels, HSE06 gave a value for 43, and was 0.13 eV off on average (7% of the gap). That missed our marks, but beat predicting no change between like cases. Against 24 measured levels of transition metals placed likewise, HSE06 was 0.18 eV off on average (13% of the gap). That passed our check. Against 9 measured levels in insulators, which are less surely assigned, HSE06 gave a value for 7, and was 0.54 eV off on average (8% of the insulator's calculated gap), mostly too low. That missed our marks, but beat predicting no change between like cases. Against 36 measured valence offsets at insulators, HSE06 was 0.73 eV off on average (36% of their size), mostly too low. That missed our marks, but beat predicting no change between like cases. HSE06's isotropic hyperfine couplings were a median of 22% from 9 measured ones. That missed our marks, but beat predicting no change between like cases. For Al₂O₃ on In-terminated InP(001), the HSE06 barrier for electrons from the valence edge of InP into amorphous Al₂O₃, as a mean over its interfaces, is 0.16 eV (4%) over the median of 2 laboratories' measurements, which span 0.6 eV. On Al₂O₃ on In-terminated InP(001): The disorder of so small a cell leaves a built-in field of about 0.5 V/nm in the film, in HSE06, which shifts its levels with depth."], "members": [{"member": "Cl", "note": "At mid-gap HSE06 has the charge +1 when bare, and 0 with the passivant. The stack was built round an H atom at this site, so a larger passivant may have less room than one that was there as the insulator grew. In HSE06 the passivant isn't only a cap, as it also bonds to other atoms: in charge 0, In5. Such a charge's energies aren't those of one bond. Bare: In HSE06's charge +1 every held start rebonded, so that the defect left the site at which it was made, or spread into the glass. A level to a charge that stayed includes that rearrangement, which needn't be undone when the carrier returns.", "HSE06": 2.69, "HISS": 2.75, "r²SCAN": 3.13}, {"member": "F", "note": "At mid-gap HSE06 has the charge +1 when bare, and 0 with the passivant. The stack was built round an H atom at this site, so a larger passivant may have less room than one that was there as the insulator grew. In HSE06 the passivant isn't only a cap, as it also bonds to other atoms: in charge 0, In5. Such a charge's energies aren't those of one bond. Bare: In HSE06's charge +1 every held start rebonded, so that the defect left the site at which it was made, or spread into the glass. A level to a charge that stayed includes that rearrangement, which needn't be undone when the carrier returns.", "HSE06": 4.49, "HISS": 4.65, "r²SCAN": 4.91}, {"member": "H", "note": "At mid-gap HSE06 has the charge +1 when bare, and 0 with the passivant. At the valence edge the capped site is only metastable, as HSE06 puts it 1.09 eV over the bare defect and a separate proton. The energies given are the capped site's, and no form with the H as a proton beside the bare defect is counted. Bare: In HSE06's charge +1 every held start rebonded, so that the defect left the site at which it was made, or spread into the glass. A level to a charge that stayed includes that rearrangement, which needn't be undone when the carrier returns.", "HSE06": 1.68, "HISS": 1.72, "r²SCAN": 1.94}, {"member": "OH", "note": "At mid-gap HSE06 has the charge +1 when bare, and 0 with the passivant. The stack was built round an H atom at this site, so a larger passivant may have less room than one that was there as the insulator grew. In HSE06 the passivant isn't only a cap, as it also bonds to other atoms: in charge 0, In5. Such a charge's energies aren't those of one bond. Bare: In HSE06's charge +1 every held start rebonded, so that the defect left the site at which it was made, or spread into the glass. A level to a charge that stayed includes that rearrangement, which needn't be undone when the carrier returns.", "HSE06": 3.18, "HISS": 3.23, "r²SCAN": 3.61}], "agreement": {"margin": 0.05, "all methods": {"on_each_member's_sign": {"agree": 4, "disagree": 0}, "on_each_pair's_order": {"agree": 6, "disagree": 0}}, "HISS against HSE06": {"on_each_member's_sign": {"agree": 4, "disagree": 0}, "on_each_pair's_order": {"agree": 6, "disagree": 0}, "mean_difference": 0.0775, "mean_absolute_difference_as_percent_of_the_mean_size": 2.6, "mean_absolute_difference_in_changes_between_members_as_percent_of_their_mean_size": 4.1}, "r²SCAN against HSE06": {"on_each_member's_sign": {"agree": 4, "disagree": 0}, "on_each_pair's_order": {"agree": 6, "disagree": 0}, "mean_difference": 0.387, "mean_absolute_difference_as_percent_of_the_mean_size": 12.9, "mean_absolute_difference_in_changes_between_members_as_percent_of_their_mean_size": 6.2}}}, {"quantity": "the energy that passivation takes up, in eV, with atoms exchanged with their elements and the Fermi level at mid-gap in InP", "methods_and_checks": ["Plane-wave PAW DFT, with waves that fade out about a cutoff of 510 eV and end at 561, the one k-point (¼, ¼, ¼) and 0.01 eV of Gaussian smearing. The meta-GGA r²SCAN and the screened hybrid HSE06 each relaxed all the atoms, at a fixed lattice. The learned potential PET-MAD proposed the forms. Each defect is in its lowest held charge, and a group such as OH is whole unless a note says otherwise. A layer's band edges are calculated apart, in the same functional on a k-mesh, and lined up by the potential at its inner atoms. They are the bulk material's, and lack a thin layer's confinement, though a monolayer's are those of the lone sheet. A crystal's have r²SCAN's shift from spin–orbit coupling, which nothing else has, and a glass's lie in the tails of its bands. Against 10 measured activation energies of H₂'s reaction with dangling bonds and of the H's loss, with zero-point terms, HSE06 was 0.35 eV off on average (16% of their size). That missed our marks, but beat predicting no change between like cases. The others' mean misses were: HISS 0.36 eV (17%), r²SCAN 0.39 eV (18%). At the Si and Ge of a channel, its barriers counted from H₂ in the gas were on average 0.33 eV too low (21%), and its energies to free an H atom 0.48 eV too high (18%). Some of the measured barriers count from H₂ dissolved in the oxide, which could move that first error by 0.1 eV (6%) either way. Those are all in Si, SiGe, SiC or SiO₂, and no other material's, passivant's or step's energy was checked. r²SCAN's anharmonic X–H stretches were on average 2.6% from 12 measured ones, some of them on free surfaces. That failed our check, as it did no better between like cases than predicting no change. Against 10 measured levels of dangling bonds at Si and SiC under SiO₂, HSE06 was 0.58 eV off on average (28% of the gap). That failed our check, as it did no better between like cases than predicting no change. On Si its +1/0 levels were on average 0.31 eV too low (28%), and its 0/−1 levels 0.13 eV too high (12%). On SiC those of a C adatom over a second-layer C, which may not be the measured centre, were 2.01 eV too high (62%). Against 46 measured levels of main-group defects in bulk crystals, placed in the middle of such stacks' channels, HSE06 gave a value for 43, and was 0.13 eV off on average (7% of the gap). That missed our marks, but beat predicting no change between like cases. Against 24 measured levels of transition metals placed likewise, HSE06 was 0.18 eV off on average (13% of the gap). That passed our check. Against 9 measured levels in insulators, which are less surely assigned, HSE06 gave a value for 7, and was 0.54 eV off on average (8% of the insulator's calculated gap), mostly too low. That missed our marks, but beat predicting no change between like cases. Against 36 measured valence offsets at insulators, HSE06 was 0.73 eV off on average (36% of their size), mostly too low. That missed our marks, but beat predicting no change between like cases. HSE06's isotropic hyperfine couplings were a median of 22% from 9 measured ones. That missed our marks, but beat predicting no change between like cases. For Al₂O₃ on In-terminated InP(001), the HSE06 barrier for electrons from the valence edge of InP into amorphous Al₂O₃, as a mean over its interfaces, is 0.16 eV (4%) over the median of 2 laboratories' measurements, which span 0.6 eV. On Al₂O₃ on In-terminated InP(001): The disorder of so small a cell leaves a built-in field of about 0.5 V/nm in the film, in HSE06, which shifts its levels with depth."], "members": [{"member": "Cl", "note": "At mid-gap HSE06 has the charge +1 when bare, and 0 with the passivant. The stack was built round an H atom at this site, so a larger passivant may have less room than one that was there as the insulator grew. In HSE06 the passivant isn't only a cap, as it also bonds to other atoms: in charge 0, In5. Such a charge's energies aren't those of one bond. Bare: In HSE06's charge +1 every held start rebonded, so that the defect left the site at which it was made, or spread into the glass. A level to a charge that stayed includes that rearrangement, which needn't be undone when the carrier returns.", "HSE06": -1.38, "HISS": -1.54, "r²SCAN": -1.83}, {"member": "F", "note": "At mid-gap HSE06 has the charge +1 when bare, and 0 with the passivant. The stack was built round an H atom at this site, so a larger passivant may have less room than one that was there as the insulator grew. In HSE06 the passivant isn't only a cap, as it also bonds to other atoms: in charge 0, In5. Such a charge's energies aren't those of one bond. Bare: In HSE06's charge +1 every held start rebonded, so that the defect left the site at which it was made, or spread into the glass. A level to a charge that stayed includes that rearrangement, which needn't be undone when the carrier returns.", "HSE06": -3.71, "HISS": -4.0, "r²SCAN": -4.06}, {"member": "H", "note": "At mid-gap HSE06 has the charge +1 when bare, and 0 with the passivant. At the valence edge the capped site is only metastable, as HSE06 puts it 1.09 eV over the bare defect and a separate proton. The energies given are the capped site's, and no form with the H as a proton beside the bare defect is counted. Bare: In HSE06's charge +1 every held start rebonded, so that the defect left the site at which it was made, or spread into the glass. A level to a charge that stayed includes that rearrangement, which needn't be undone when the carrier returns.", "HSE06": 0.59, "HISS": 0.55, "r²SCAN": 0.39}, {"member": "OH", "note": "At mid-gap HSE06 has the charge +1 when bare, and 0 with the passivant. The stack was built round an H atom at this site, so a larger passivant may have less room than one that was there as the insulator grew. In HSE06 the passivant isn't only a cap, as it also bonds to other atoms: in charge 0, In5. Such a charge's energies aren't those of one bond. Bare: In HSE06's charge +1 every held start rebonded, so that the defect left the site at which it was made, or spread into the glass. A level to a charge that stayed includes that rearrangement, which needn't be undone when the carrier returns.", "HSE06": -2.79, "HISS": -3.0, "r²SCAN": -3.16}, {"member": "Si in place of the In", "note": "At mid-gap HSE06 has the charge +1 when bare, and +2 with the passivant. Bare: In HSE06's charge +1 every held start rebonded, so that the defect left the site at which it was made, or spread into the glass. A level to a charge that stayed includes that rearrangement, which needn't be undone when the carrier returns. With the passivant: In HSE06's charge −2 every held start rebonded, so that the defect left the site at which it was made, or spread into the glass. A level to a charge that stayed includes that rearrangement, which needn't be undone when the carrier returns.", "HSE06": -0.17, "HISS": -0.07, "r²SCAN": -0.05}], "agreement": {"margin": 0.05, "all methods": {"on_each_member's_sign": {"agree": 4, "disagree": 0, "too_close_to_tell": 1}, "on_each_pair's_order": {"agree": 10, "disagree": 0}}, "HISS against HSE06": {"on_each_member's_sign": {"agree": 5, "disagree": 0}, "on_each_pair's_order": {"agree": 10, "disagree": 0}, "mean_difference": -0.12, "mean_absolute_difference_as_percent_of_the_mean_size": 9.3, "mean_absolute_difference_in_changes_between_members_as_percent_of_their_mean_size": 8.5}, "r²SCAN against HSE06": {"on_each_member's_sign": {"agree": 4, "disagree": 0, "too_close_to_tell": 1}, "on_each_pair's_order": {"agree": 10, "disagree": 0}, "mean_difference": -0.25, "mean_absolute_difference_as_percent_of_the_mean_size": 17.2, "mean_absolute_difference_in_changes_between_members_as_percent_of_their_mean_size": 11.7}}}]}